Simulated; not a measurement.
{"formula": "Ba6Te2Se3S", "space_group": "C2/m", "property": "infrared spectrum", "method": {"name": "r²SCAN+rVV10, from the harmonic vibrations at Γ and the Born charges, with the response to a field in r²SCAN", "program": "dft", "known_error": "In our tests of r²SCAN on 200 measured infrared and Raman lines of 41 crystals, half of the frequencies were within 1.6% and nine in ten within 7%, soft ones worst, but no intensity was compared with a measurement."}, "notes": ["By symmetry, the optical modes are 10Ag + 5Bg, seen in Raman spectra alone; and 6Au + 12Bu, seen in infrared spectra alone.", "Only a few kinds of bond are examined in naming a mode's motion, so it may also stretch others.", "The lines are at their harmonic, transverse frequencies. Stability away from Γ wasn't calculated. Intensities are areas, averaged over directions and for a mole of the formula as it's written. A relative one has the largest as 100, and is null where symmetry forbids the line. Brackets give the direction of the field that is absorbed. Only the main shares of the kinetic energy are given.", "The values leave out spin–orbit coupling.", "The remaining notes are on the crystal's structure and ground state.", "The gap in r²SCAN+rVV10 is typically 20 to 30% too narrow, by our tests.", "With spin–orbit coupling a gap in r²SCAN+rVV10 is usually too narrow, so it needn't be nearer the real one than the gap without."], "values": {"infrared_active_lines": 18, "strongest_line_cm-1": 120, "its_intensity_km_per_mol": 383, "total_intensity_km_per_mol": 2480, "highest_polar_longitudinal_frequency_cm-1": 193, "lines": [{"frequency_cm-1": 41, "symmetry": "Bg", "relative_intensity": null, "raman_active": true, "kinetic_energy": "Ba 55%, Te 31%"}, {"frequency_cm-1": 41, "symmetry": "Ag", "relative_intensity": null, "raman_active": true, "kinetic_energy": "Ba 55%, Te 30%"}, {"frequency_cm-1": 46, "symmetry": "Bu (⊥ b)", "relative_intensity": 1, "raman_active": false, "kinetic_energy": "Ba 71%, Se 15%"}, {"frequency_cm-1": 47, "symmetry": "Au (∥ b)", "relative_intensity": 1, "raman_active": false, "kinetic_energy": "Ba 69%, Se 18%"}, {"frequency_cm-1": 58, "symmetry": "Bg", "relative_intensity": null, "raman_active": true, "kinetic_energy": "Ba 99%"}, {"frequency_cm-1": 58, "symmetry": "Ag", "relative_intensity": null, "raman_active": true, "kinetic_energy": "Ba 69%, Te 23%"}, {"frequency_cm-1": 61, "symmetry": "Bu (⊥ b)", "relative_intensity": 6, "raman_active": false, "kinetic_energy": "Ba 82%"}, {"frequency_cm-1": 70, "symmetry": "Ag", "relative_intensity": null, "raman_active": true, "kinetic_energy": "Ba 84%"}, {"frequency_cm-1": 80, "symmetry": "Au (∥ b)", "relative_intensity": 0, "raman_active": false, "kinetic_energy": "Ba 95%"}, {"frequency_cm-1": 81, "symmetry": "Bg", "relative_intensity": null, "raman_active": true, "kinetic_energy": "Ba 98%"}, {"frequency_cm-1": 86, "symmetry": "Au (∥ b)", "relative_intensity": 51, "raman_active": false, "kinetic_energy": "Se 75%, Ba 24%", "motion": "stretches Ba–Se"}, {"frequency_cm-1": 91, "symmetry": "Bu (⊥ b)", "relative_intensity": 55, "raman_active": false, "kinetic_energy": "Se 74%, Ba 21%", "motion": "stretches Ba–Se"}, {"frequency_cm-1": 95, "symmetry": "Ag", "relative_intensity": null, "raman_active": true, "kinetic_energy": "Ba 94%"}, {"frequency_cm-1": 96, "symmetry": "Bu (⊥ b)", "relative_intensity": 69, "raman_active": false, "kinetic_energy": "Ba 62%, Se 23%"}, {"frequency_cm-1": 98, "symmetry": "Au (∥ b)", "relative_intensity": 7, "raman_active": false, "kinetic_energy": "Te 66%, Se 21%"}, {"frequency_cm-1": 99, "symmetry": "Bg", "relative_intensity": null, "raman_active": true, "kinetic_energy": "Te 61%, Se 25%"}, {"frequency_cm-1": 100, "symmetry": "Ag", "relative_intensity": null, "raman_active": true, "kinetic_energy": "Ba 73%, Te 23%"}, {"frequency_cm-1": 100, "symmetry": "Bu (⊥ b)", "relative_intensity": 25, "raman_active": false, "kinetic_energy": "Se 45%, Te 41%"}, {"frequency_cm-1": 111, "symmetry": "Bu (⊥ b)", "relative_intensity": 50, "raman_active": false, "kinetic_energy": "Ba 71%", "motion": "stretches Ba–Se"}, {"frequency_cm-1": 111, "symmetry": "Ag", "relative_intensity": null, "raman_active": true, "kinetic_energy": "Te 61%, Ba 33%"}, {"frequency_cm-1": 112, "symmetry": "Bu (⊥ b)", "relative_intensity": 41, "raman_active": false, "kinetic_energy": "Ba 46%, Te 43%"}, {"frequency_cm-1": 112, "symmetry": "Ag", "relative_intensity": null, "raman_active": true, "kinetic_energy": "Se 65%, Te 19%, Ba 16%", "motion": "stretches Ba–Se"}, {"frequency_cm-1": 113, "symmetry": "Bu (⊥ b)", "relative_intensity": 18, "raman_active": false, "kinetic_energy": "Ba 57%, Te 26%"}, {"frequency_cm-1": 117, "symmetry": "Ag", "relative_intensity": null, "raman_active": true, "kinetic_energy": "Ba 58%, Te 22%, Se 20%", "motion": "stretches Ba–Se"}, {"frequency_cm-1": 120, "symmetry": "Au (∥ b)", "relative_intensity": 100, "raman_active": false, "kinetic_energy": "Se 63%, Ba 33%", "motion": "stretches Ba–Se"}, {"frequency_cm-1": 121, "symmetry": "Bg", "relative_intensity": null, "raman_active": true, "kinetic_energy": "Se 61%, Ba 33%", "motion": "stretches Ba–Se"}, {"frequency_cm-1": 121, "symmetry": "Bu (⊥ b)", "relative_intensity": 52, "raman_active": false, "kinetic_energy": "Se 68%, Ba 28%", "motion": "stretches Ba–Se"}, {"frequency_cm-1": 127, "symmetry": "Ag", "relative_intensity": null, "raman_active": true, "kinetic_energy": "Ba 68%, Se 32%", "motion": "stretches Ba–Se"}, {"frequency_cm-1": 132, "symmetry": "Au (∥ b)", "relative_intensity": 55, "raman_active": false, "kinetic_energy": "S 95%", "motion": "stretches Ba–S"}, {"frequency_cm-1": 134, "symmetry": "Ag", "relative_intensity": null, "raman_active": true, "kinetic_energy": "Ba 49%, Se 38%", "motion": "stretches Ba–Se"}, {"frequency_cm-1": 134, "symmetry": "Bu (⊥ b)", "relative_intensity": 33, "raman_active": false, "kinetic_energy": "Se 75%, Ba 18%", "motion": "stretches Ba–Se"}, {"frequency_cm-1": 164, "symmetry": "Bu (⊥ b)", "relative_intensity": 50, "raman_active": false, "kinetic_energy": "S 86%", "motion": "stretches Ba–S"}, {"frequency_cm-1": 168, "symmetry": "Bu (⊥ b)", "relative_intensity": 32, "raman_active": false, "kinetic_energy": "S 78%", "motion": "stretches Ba–S"}]}, "structure": {"cell": {"a": 20.69, "b": 4.741, "c": 9.51, "beta": 103.29}, "sites": [["Ba", "4i", 0.1621, 0, 0.0928], ["Ba", "4i", 0.1635, 0, 0.5714], ["Ba", "4i", 0.4968, 0, 0.7406], ["Te", "4i", 0.3336, 0, 0.1673], ["Se", "2a", 0, 0, 0], ["Se", "4i", 0.3327, 0, 0.6639], ["S", "2c", 0, 0, 0.5]], "relaxed_in": "r²SCAN+rVV10", "starting_structure": "a calculated one from the Alexandria database"}, "ground_state": {"method": "r²SCAN+rVV10", "program": "dft", "energy_above_hull_meV_per_atom": 27, "magnetic_order": "none"}, "notes_on_the_results": {"notes": ["The Born charges, as means over directions and each element's atoms, are 2.54 for Ba, −2.41 for Te, −2.59 for Se and −2.66 for S."]}, "run_times": {"this_property": ["r²SCAN+rVV10 finite-difference Γ-point phonons with their ground state (12 atoms, 36 k-points): 2.7 min on 16 vCPUs (Intel Xeon).", "r²SCAN DFPT permittivity and Born charges with their ground state (12 atoms, 36 k-points, further k-points of its own for the field's response): 61 s on 16 vCPUs (AMD EPYC).", "Together these used 60 vCPU-minutes."]}}